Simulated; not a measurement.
{"formula": "RbCO2N5", "space_group": "Cc", "property": "Seebeck coefficient against doping and temperature", "of": {"carriers": "holes"}, "method": {"name": "Boltzmann equation at a constant relaxation time, on HSE06's bands with spin–orbit coupling, as our own script fitted them to its levels and r²SCAN's", "program": "The DFT code and BoltzTraP2 26.3.1", "known_error": "In our only tests with gaps over 1 eV in r²SCAN, on three oxides and TiCoSb, whose gaps reach 2.2 eV, it fell short of all 14 measured coefficients, typically by a third."}, "notes": ["BoltzTraP2 interpolated the bands from 227 k-points that symmetry leaves distinct, and misses further points near the edges by about 1 meV.", "Each mass is that of one parabolic band with as many holes and the same conductivity or Seebeck coefficient.", "The values without an axis are for grains of all orientations side by side. In so low a symmetry the axes are the conductivity's principal ones, which are found anew at each doping and temperature.", "While one sign of carrier conducts, the coefficient depends on how the relaxation time changes with energy, and not on its length. The second set of values has scattering in proportion to the density of states, which in doped crystals missed measurements by more, nearly always falling short, and sometimes had the wrong sign.", "The highest power factor is sought among the dopings of 10¹⁷ to 10²¹ per cm³ that give the coefficient the carriers' own sign, and leave the Fermi level within 0.5 eV of the gap.", "Doping only moves the Fermi level in the static crystal's bands, which is crude at 10²¹ per cm³. Phonon drag and polarons are left out, and whether the crystal can be so doped or so heated isn't calculated.", "The remaining notes are on the crystal's structure and ground state.", "The gap in r²SCAN is typically 20 to 30% too narrow, by our tests."], "structure": {"cell": {"a": 12.038, "b": 5.159, "c": 8.805, "beta": 93.95}, "sites": [["Rb", "4a", 0, 0.0562, 0], ["C", "4a", 0.2489, 0.263, 0.7807], ["O", "4a", 0.2253, 0.0967, 0.4252], ["O", "4a", 0.3926, 0.0491, 0.9061], ["N", "4a", 0.1396, 0.4981, 0.1514], ["N", "4a", 0.1413, 0.2935, 0.7396], ["N", "4a", 0.2429, 0.4096, 0.1416], ["N", "4a", 0.2911, 0.0585, 0.8769], ["N", "4a", 0.314, 0.4417, 0.7235]], "relaxed_in": "r²SCAN", "starting_structure": "a measured one from the Crystallography Open Database"}, "values": {"net_doping_per_cm3": [1e+18, 1e+19, 1e+20, 1e+21], "seebeck_coefficient_microvolt_per_K": {"300 K": [671, 473, 277, 95], "600 K": [732, 534, 336, 138], "900 K": [764, 566, 368, 168]}, "seebeck_coefficient_with_scattering_by_density_of_states_microvolt_per_K": {"300 K": [602, 405, 219, 67], "600 K": [693, 494, 297, 105], "900 K": [733, 535, 337, 138]}, "seebeck_coefficient_by_axis_microvolt_per_K": {"best conducting": {"300 K": [670, 472, 277, 98], "600 K": [734, 536, 337, 140], "900 K": [764, 566, 367, 167]}, "second": {"300 K": [674, 476, 280, 83], "600 K": [723, 525, 326, 124], "900 K": [759, 561, 362, 164]}, "third": {"300 K": [657, 460, 267, 104], "600 K": [747, 548, 351, 163], "900 K": [791, 593, 395, 201]}}, "conductivity_over_relaxation_time_1e18_per_ohm_m_s": {"300 K": [0.014, 0.14, 1.3, 11], "600 K": [0.0094, 0.094, 0.92, 7.7], "900 K": [0.0063, 0.063, 0.62, 5.3]}, "conductivity_over_relaxation_time_by_axis_1e18_per_ohm_m_s": {"best conducting": {"300 K": [0.03, 0.3, 2.9, 24], "600 K": [0.021, 0.21, 2.0, 17], "900 K": [0.014, 0.14, 1.4, 12]}, "second": {"300 K": [0.0093, 0.092, 0.91, 7.5], "600 K": [0.0061, 0.061, 0.59, 4.8], "900 K": [0.0039, 0.039, 0.39, 3.2]}, "third": {"300 K": [0.0021, 0.021, 0.2, 1.5], "600 K": [0.0015, 0.014, 0.14, 1.2], "900 K": [0.0011, 0.011, 0.11, 0.96]}}, "fermi_level_below_the_valence_band_top_eV": {"300 K": [-0.14, -0.08, -0.01, 0.07], "600 K": [-0.34, -0.22, -0.1, 0.04], "900 K": [-0.56, -0.38, -0.2, -0.01]}, "conductivity_mass_in_electron_masses": {"300 K": [2.0, 2.0, 2.1, 2.6], "600 K": [3.0, 3.0, 3.1, 3.7], "900 K": [4.5, 4.5, 4.6, 5.3]}, "seebeck_mass_in_electron_masses": {"300 K": [3.9, 3.9, 3.9, 3.4], "600 K": [3.2, 3.2, 3.1, 2.7], "900 K": [2.7, 2.7, 2.7, 2.4]}, "highest_power_factor_over_relaxation_time_1e10_W_per_m_K2_s": {"300 K": 14, "600 K": 17, "900 K": 16}, "doping_at_that_power_factor_per_cm3": {"300 K": 4e+20, "600 K": 5e+20, "900 K": 7e+20}, "seebeck_coefficient_at_that_power_factor_microvolt_per_K": {"300 K": 172, "600 K": 190, "900 K": 198}, "gap_of_these_bands_eV": 4.25}, "ground_state": {"method": "r²SCAN", "program": "dft", "energy_above_hull_meV_per_atom": 626, "magnetic_order": "none"}, "notes_on_the_results": {"notes": ["The bands are r²SCAN's, corrected by a fit to HSE06's own levels at 65 k-points. Near the edges the fit misses a point that is left out of it by about 29 meV, on average.", "The bands have a gap of 4.25 eV, against a gap of 3.25 eV in r²SCAN with spin–orbit coupling.", "Within 0.3 eV of their top, the valence bands have maxima at the zone-boundary point k = (1, 0, 0) (one valley) and at the zone-boundary point k = (0.5, 0.5, −0.5) (one valley, 0.25 eV lower). Here k is in the reciprocal axes of the conventional cell. Near the valence band's top the fit misses one of HSE06's own levels by 83 meV, so a valley there may be only the fit's, and the holes' masses and coefficients may be well off. Valleys with a barrier of under 15 meV between them count as one."]}, "run_times": {"this_property": ["r²SCAN+SOC single point with band energies, 5 runs (18 atoms, 30 k-points): from 12 s (bands at 11 k-points) to 50 s (bands at 126 k-points) on 16 vCPUs (AMD EPYC), summing to 2.3 min.", "Gaussian-process model of a hybrid's correction to the bands, 5 runs: 1 to 4 s each on 4 vCPUs (Intel Xeon), summing to 11 s.", "HSE06+SOC single point with band energies, 4 runs (18 atoms, 24 k-points, light settings): from 2.9 min (bands at 12 k-points) to 3.2 min (bands at 18 k-points) on 16 vCPUs (AMD EPYC), summing to 12 min.", "BoltzTraP2, band interpolation and Boltzmann transport (18 atoms, 28 bands, 227 irreducible k-points): 8 s on 4 vCPUs (Intel Xeon).", "BoltzTraP2, band interpolation and search for valleys (18 atoms, 28 bands, 227 irreducible k-points): 3 s on 4 vCPUs (Intel Xeon).", "Together these used 3.9 vCPU-hours."]}}